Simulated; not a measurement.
{"material": "P6/mmm TaB₂(10-11) on P4/mmm TiAlN₂(001) [rock salt (100)]", "family": "joints between two conductors", "design": {"substrate": "TiAlN2", "film": "TaB2", "fit": 1}, "method": "One abrupt interface between two stoichiometric slabs in vacuum, at 0 K, with the film strained to the substrate. Indices are on the axes of each space group's standard setting. Each crystal was relaxed beforehand in r²SCAN+rVV10 in VASP. The learned potential PET-MAD ranked its faces and endings, and with D3 chose the arrangement, and but for magnetic metals and some other magnets set the film's thinning and inner displacements and each slab's far face, which DFT holds as they are. r²SCAN+rVV10 in our DFT code (PAW, 480 eV, dipole correction) relaxed up to 6 Å on each side of the interface, and the same atoms of each slab alone, for up to three pairs of endings. The values are those of the pair with the highest work of separation less the cost of its two cuts, which is the potential's less what the bare slabs gain in DFT.", "check_against_measurements": {"summary": "The works were compared with published values for 30 pairs. The 6 pairs of solid elements, whose values rest on estimated surface energies, were 0.27 J/m² off (root mean square), but the 24 of a metal on a carbide, nitride or boride, mostly measured as liquid drops and then raised by 28% (the median by which the solid metals' calculated surface energies exceed their liquids' measured surface tensions), were 1.3 J/m² too high on average, and their differences hardly beat predicting none (1.15 against 1.26 J/m²). The work functions of 41 faces, nearly all of elements, were 0.31 eV off, and 0.11 eV too low on average. Works between other compounds, and the distance, are unchecked. About a fifth of the library was added after this comparison: most of its magnets, ordered alloys and semimetals, every crystal of over 24 atoms, and those with Pr, Nd or a noble gas.", "properties": {"work of separation": {"bar": "missed, with an error in a change of 1.18 J/m², against a bar of 0.45 and 1.44 for predicting no change", "least_change_taken_as_resolved": "1.45 J/m²"}, "contact potential": {"bar": "missed, with an error in a change of 0.41 eV, against a bar of 0.30 and 0.82 for predicting no change", "least_change_taken_as_resolved": "0.45 eV"}}}, "warnings": ["Under this face, TiAlN₂'s ordered cell has planes with unlike shares of Al and Ti, where a random alloy's are alike. So its bare levels and the values belong to this ordering and ending, and needn't be the alloy's.", "TiAlN₂ is a small ordered cell, which stands for a crystal whose mixed atoms are usually disordered.", "Nothing tests how far the two crystals would react in time, or whether this interface could be grown. Other faces, endings or oxygen contents can give very different values."], "substrate": {"formula": "TiAlN2", "space_group": "P4/mmm", "lattice_lengths_A": [2.923, 2.923, 4.207], "face": "(001)", "cells_in_the_ending": 1, "outer_planes_before_relaxing": "TiN, AlN at 2.1 Å", "on_the_relaxed_bare_face": "each element's outermost atom lies at a depth of 0.0 Å for N, 0.0 Å for Ti and 2.1 Å for Al", "bare_work_function_eV": 1.66}, "film": {"formula": "TaB2", "space_group": "P6/mmm", "lattice_lengths_A": [3.082, 3.082, 3.31], "face": "(10-11)", "cells_in_the_ending": 1, "outer_planes_before_relaxing": "B, Ta at 0.3 Å, B at 0.7 Å, B at 2.1 Å", "on_the_relaxed_bare_face": "each element's outermost atom lies at a depth of 0.0 Å for B and 0.4 Å for Ta", "note": "The lattice lengths are the unstrained crystal's, and the bare levels the strained film's.", "bare_work_function_eV": 4.52}, "fit": "5 cells of TaB₂(10-11) on 8 of TiAlN₂(001), with [01-1-1] along [120], in 68.4 Å² and 186 atoms; the film is strained by +4.1% and +0.2% in the plane and −0.5% along its normal", "values": {"work_of_separation_J_per_m2": 2.65, "shortest_distance_across_A": 2.23, "contact_potential_eV": 2.87}, "standard_errors": {}, "definitions": {"work_of_separation_J_per_m2": "The energy to part the interface into two relaxed slabs, with the film still strained.", "shortest_distance_across_A": "The shortest distance between an atom of the substrate and one of the film.", "contact_potential_eV": "The film's work function less the substrate's, on the bare faces that join."}, "search": ["the learned potential PET-MAD, with D3's dispersion, relaxed 32 placings of 2 pairs of endings, and has a work of separation of 2.70 J/m² for this one", "TiAlN₂ ends, before relaxing and in one cell of its face, in TiN, AlN at 2.1 Å", "TaB₂ ends, before relaxing and in one cell of its face, in B, Ta at 0.3 Å, B at 0.7 Å, B at 2.1 Å", "TiAlN₂'s indices are on its ordered cell's axes, and its (001) is the (100) face of its parent rock salt"], "other_endings": ["in the same DFT with TiAlN₂ ending in AlN, TiN at 2.1 Å, which ranks 0.81 J/m² behind: contact potential +1.92 eV and work of separation 1.83 J/m², with a bare work function of 2.60 eV for TiAlN₂ and B–Al nearest across (its joined cell's furthest atom, of Al, moved 0.20 Å)"], "bonding": "shortest distance across 2.23 Å (B–Ti, the film's atom first); contacts within 1.17 times their covalent radii and 0.7 Å of both atoms' shortest: B–Ti 14.6 per nm² at 2.23–2.74 Å, Ta–N 2.9 per nm² at 2.43–2.47 Å, Ta–Ti 13.2 per nm² at 2.85–3.08 Å", "structure": {"cell_A": [[2.923, 5.847, 0.0], [-8.77, 5.847, 0.0], [0.0, 0.0, 38.4]], "symbols": "Al N Ti N Al N Ti N Al N Ti N Al N Ti N Al N Ti N Al N Ti N Al N Ti N Al N Ti N Al N Ti N Al N Ti N Al N Ti N Al N Ti N Al N Ti N Al N Ti N Al N Ti N Al N Ti N Al N Ti N Al N Ti N Al N Ti N Al N Ti N Al N Ti N Al N Ti N Al N Ti N Al N Ti N B Ta B B Ta B B Ta B B Ta B B Ta B B Ta B B Ta B B Ta B B Ta B B Ta B B Ta B B Ta B B Ta B B Ta B B Ta B B Ta B B Ta B B Ta B B Ta B B Ta B B Ta B B Ta B B Ta B B Ta B B Ta B B Ta B B Ta B B Ta B B Ta B B Ta B", "substrate_atoms": 96, "positions_from_the_learned_potential_A": [[-5.85, 5.85, 7.48], [-4.39, 7.31, 7.4], [-4.39, 7.31, 9.56], [-5.85, 5.85, 9.56], [-5.85, 5.85, 11.64], [-4.39, 7.31, 11.64], [-4.38, 7.32, 13.73], [-5.85, 5.84, 13.7], [-5.86, 5.83, 15.77], [-4.37, 7.35, 15.76], [-4.39, 7.3, 17.92], [-5.83, 5.83, 17.65], [-5.85, 8.77, 7.48], [-4.39, 10.23, 7.4], [-4.39, 10.23, 9.56], [-5.85, 8.77, 9.56], [-5.85, 8.77, 11.64], [-4.39, 10.23, 11.64], [-4.39, 10.22, 13.73], [-5.85, 8.77, 13.7], [-5.84, 8.78, 15.83], [-4.4, 10.21, 15.8], [-4.44, 10.25, 18.08], [-5.85, 8.73, 17.82], [-2.92, 2.93, 7.48], [-1.47, 4.39, 7.4], [-1.46, 4.38, 9.56], [-2.92, 2.92, 9.56], [-2.92, 2.92, 11.64], [-1.46, 4.39, 11.64], [-1.45, 4.39, 13.73], [-2.92, 2.92, 13.7], [-2.93, 2.9, 15.81], [-1.44, 4.4, 15.76], [-1.48, 4.34, 17.93], [-2.95, 2.93, 17.7], [-2.92, 5.85, 7.48], [-1.47, 7.31, 7.4], [-1.46, 7.31, 9.56], [-2.92, 5.85, 9.56], [-2.92, 5.85, 11.64], [-1.46, 7.31, 11.64], [-1.46, 7.31, 13.73], [-2.92, 5.85, 13.7], [-2.9, 5.86, 15.78], [-1.46, 7.31, 15.79], [-1.49, 7.3, 18.07], [-2.9, 5.85, 17.67], [-2.92, 8.77, 7.48], [-4.39, 4.39, 7.4], [-4.39, 4.38, 9.56], [-2.92, 8.77, 9.56], [-2.92, 8.77, 11.64], [-4.39, 4.39, 11.64], [-4.39, 4.37, 13.73], [-2.92, 8.77, 13.69], [-2.92, 8.78, 15.87], [-4.4, 4.36, 15.77], [-4.39, 4.46, 17.94], [-2.93, 8.8, 17.95], [-0.0, 0.0, 7.48], [-7.31, 7.31, 7.4], [-7.31, 7.31, 9.56], [2.92, 5.85, 9.56], [0.0, 0.0, 11.64], [-7.31, 7.31, 11.64], [-7.31, 7.31, 13.73], [-5.85, 11.69, 13.69], [2.91, 5.85, 15.85], [-7.31, 7.3, 15.76], [-7.3, 7.24, 17.92], [2.89, 5.86, 17.8], [-0.0, 2.93, 7.48], [1.46, 4.39, 7.4], [1.46, 4.38, 9.56], [-0.0, 2.92, 9.56], [0.0, 2.92, 11.64], [1.46, 4.39, 11.64], [1.47, 4.39, 13.74], [-0.0, 2.92, 13.7], [-0.0, 2.92, 15.78], [1.47, 4.4, 15.79], [1.46, 4.34, 17.98], [0.03, 2.92, 17.66], [-0.0, 5.85, 7.48], [-1.47, 1.46, 7.4], [-1.46, 1.46, 9.56], [-0.0, 5.85, 9.56], [0.0, 5.85, 11.64], [-1.46, 1.46, 11.64], [-1.47, 1.45, 13.74], [0.0, 5.85, 13.69], [0.01, 5.86, 15.88], [-1.48, 1.43, 15.79], [-1.48, 1.55, 18.09], [-0.01, 5.83, 17.96], [-3.67, 6.09, 31.0], [-4.54, 3.78, 30.61], [-5.36, 6.11, 30.69], [-5.74, 7.18, 28.99], [-3.65, 6.01, 28.63], [-4.48, 8.33, 28.31], [-4.87, 4.76, 26.93], [-5.69, 7.08, 26.59], [-3.59, 5.88, 26.24], [-3.98, 6.96, 24.87], [-4.81, 4.58, 24.52], [-5.62, 6.91, 24.18], [-3.09, 4.49, 22.83], [-3.91, 6.78, 22.46], [-4.76, 4.45, 22.11], [-5.12, 5.5, 20.65], [-3.0, 4.34, 20.55], [-3.89, 6.66, 20.14], [-6.59, 4.92, 31.0], [-4.54, 8.45, 30.61], [-5.36, 10.79, 30.69], [-8.66, 6.01, 28.99], [-6.58, 4.84, 28.63], [-7.4, 7.16, 28.31], [-4.87, 9.44, 26.93], [-8.62, 5.91, 26.59], [-6.51, 4.71, 26.24], [-6.9, 5.79, 24.87], [-4.79, 9.27, 24.52], [-8.55, 5.73, 24.18], [-3.08, 9.16, 22.78], [-6.83, 5.66, 22.48], [-4.71, 9.14, 22.1], [-5.09, 10.22, 20.67], [-2.98, 8.98, 20.29], [-6.78, 5.53, 20.12], [-6.59, 9.59, 31.0], [-7.46, 7.28, 30.61], [0.49, 3.77, 30.69], [0.11, 4.84, 28.99], [-6.58, 9.52, 28.63], [1.37, 5.99, 28.31], [0.98, 2.42, 26.93], [0.15, 4.74, 26.59], [-6.51, 9.39, 26.24], [1.87, 4.62, 24.87], [1.05, 2.25, 24.52], [0.22, 4.57, 24.17], [-6.0, 8.0, 22.8], [1.94, 4.45, 22.48], [-7.66, 7.97, 22.12], [0.71, 3.18, 20.66], [-5.94, 7.93, 20.46], [1.97, 4.35, 20.22], [-0.75, 2.58, 31.0], [1.31, 6.12, 30.61], [-2.44, 2.61, 30.69], [-2.82, 3.67, 28.99], [-0.73, 2.51, 28.63], [-1.55, 4.82, 28.31], [0.98, 7.1, 26.93], [-2.77, 3.57, 26.59], [-0.67, 2.37, 26.24], [-1.05, 3.45, 24.87], [1.05, 6.93, 24.52], [-2.7, 3.4, 24.18], [-0.16, 0.98, 22.82], [-0.98, 3.28, 22.46], [1.11, 6.79, 22.11], [-2.18, 2.01, 20.67], [-0.07, 0.81, 20.48], [-0.96, 3.16, 20.08], [-0.75, 7.25, 31.0], [-1.61, 4.95, 30.61], [-2.44, 7.28, 30.69], [-2.82, 8.35, 28.99], [-0.73, 7.18, 28.63], [-4.48, 3.65, 28.31], [-1.94, 5.93, 26.93], [-2.77, 8.25, 26.59], [-0.67, 7.05, 26.24], [-1.05, 8.13, 24.87], [-1.87, 5.76, 24.53], [-2.7, 8.07, 24.17], [-0.15, 5.65, 22.79], [-0.99, 7.98, 22.48], [-1.79, 5.62, 22.12], [-2.2, 6.67, 20.68], [-0.09, 5.53, 20.31], [-0.93, 7.82, 20.21]], "relaxed_positions_A": [[-5.85, 5.85, 7.48], [-4.39, 7.31, 7.4], [-4.39, 7.31, 9.56], [-5.85, 5.85, 9.56], [-5.85, 5.85, 11.64], [-4.39, 7.31, 11.64], [-4.37, 7.33, 13.76], [-5.84, 5.85, 13.7], [-5.87, 5.82, 15.88], [-4.36, 7.34, 15.8], [-4.42, 7.33, 18.07], [-5.83, 5.84, 17.77], [-5.85, 8.77, 7.48], [-4.39, 10.23, 7.4], [-4.39, 10.23, 9.56], [-5.85, 8.77, 9.56], [-5.85, 8.77, 11.64], [-4.39, 10.23, 11.64], [-4.38, 10.22, 13.75], [-5.85, 8.77, 13.7], [-5.83, 8.77, 15.87], [-4.37, 10.22, 15.79], [-4.47, 10.28, 18.35], [-5.85, 8.78, 17.77], [-2.92, 2.93, 7.48], [-1.47, 4.39, 7.4], [-1.46, 4.38, 9.56], [-2.92, 2.92, 9.56], [-2.92, 2.92, 11.64], [-1.46, 4.39, 11.64], [-1.45, 4.39, 13.76], [-2.92, 2.93, 13.71], [-2.94, 2.9, 15.88], [-1.44, 4.4, 15.8], [-1.51, 4.33, 18.09], [-2.95, 2.91, 17.76], [-2.92, 5.85, 7.48], [-1.47, 7.31, 7.4], [-1.46, 7.31, 9.56], [-2.92, 5.85, 9.56], [-2.92, 5.85, 11.64], [-1.46, 7.31, 11.64], [-1.46, 7.31, 13.75], [-2.93, 5.84, 13.71], [-2.92, 5.86, 15.85], [-1.46, 7.31, 15.83], [-1.51, 7.29, 18.27], [-2.92, 5.86, 17.71], [-2.92, 8.77, 7.48], [-4.39, 4.39, 7.4], [-4.39, 4.38, 9.56], [-2.92, 8.77, 9.56], [-2.92, 8.77, 11.64], [-4.39, 4.39, 11.64], [-4.4, 4.37, 13.76], [-2.92, 8.77, 13.67], [-2.92, 8.8, 15.98], [-4.4, 4.36, 15.8], [-4.33, 4.44, 18.18], [-2.94, 8.82, 18.06], [-0.0, 0.0, 7.48], [-7.31, 7.31, 7.4], [-7.31, 7.31, 9.56], [2.92, 5.85, 9.56], [0.0, 0.0, 11.64], [-7.31, 7.31, 11.64], [-7.31, 7.3, 13.75], [-5.84, 11.69, 13.7], [2.92, 5.85, 15.89], [-7.3, 7.3, 15.78], [-7.3, 7.26, 18.15], [2.89, 5.85, 17.78], [-0.0, 2.93, 7.48], [1.46, 4.39, 7.4], [1.46, 4.38, 9.56], [-0.0, 2.92, 9.56], [0.0, 2.92, 11.64], [1.46, 4.39, 11.64], [1.46, 4.4, 13.76], [-0.0, 2.92, 13.71], [-0.01, 2.91, 15.86], [1.44, 4.41, 15.8], [1.47, 4.35, 18.07], [0.03, 2.91, 17.74], [-0.0, 5.85, 7.48], [-1.47, 1.46, 7.4], [-1.46, 1.46, 9.56], [-0.0, 5.85, 9.56], [0.0, 5.85, 11.64], [-1.46, 1.46, 11.64], [-1.48, 1.45, 13.75], [-0.01, 5.85, 13.68], [-0.0, 5.87, 15.98], [-1.49, 1.44, 15.8], [-1.44, 1.54, 18.3], [-0.01, 5.83, 18.08], [-3.58, 6.1, 31.16], [-4.45, 3.79, 30.77], [-5.27, 6.13, 30.85], [-5.65, 7.2, 29.15], [-3.56, 6.03, 28.79], [-4.39, 8.35, 28.47], [-4.77, 4.77, 27.09], [-5.6, 7.09, 26.75], [-3.5, 5.9, 26.4], [-3.88, 6.97, 25.03], [-4.71, 4.62, 24.68], [-5.53, 6.94, 24.34], [-3.01, 4.53, 22.98], [-3.83, 6.82, 22.62], [-4.68, 4.49, 22.26], [-5.06, 5.54, 20.76], [-2.95, 4.41, 20.71], [-3.81, 6.7, 20.26], [-6.5, 4.93, 31.16], [-4.45, 8.47, 30.77], [-5.27, 10.81, 30.85], [-8.57, 6.03, 29.15], [-6.49, 4.86, 28.79], [-7.31, 7.18, 28.47], [-4.77, 9.45, 27.09], [-8.53, 5.92, 26.75], [-6.42, 4.73, 26.4], [-6.81, 5.8, 25.03], [-4.73, 9.3, 24.69], [-8.46, 5.76, 24.34], [-3.01, 9.2, 22.96], [-6.76, 5.67, 22.65], [-4.64, 9.17, 22.26], [-5.05, 10.25, 20.82], [-2.95, 9.04, 20.52], [-6.74, 5.6, 20.26], [-6.5, 9.61, 31.16], [-7.37, 7.3, 30.77], [0.58, 3.79, 30.85], [0.2, 4.86, 29.15], [-6.49, 9.54, 28.79], [1.46, 6.01, 28.47], [1.07, 2.44, 27.09], [0.24, 4.75, 26.75], [-6.42, 9.4, 26.4], [1.96, 4.63, 25.03], [1.13, 2.29, 24.69], [0.31, 4.59, 24.33], [-5.93, 8.03, 22.96], [2.0, 4.5, 22.62], [-7.59, 8.01, 22.28], [0.79, 3.2, 20.73], [-5.87, 7.91, 20.67], [2.07, 4.37, 20.27], [-0.65, 2.59, 31.16], [1.4, 6.13, 30.77], [-2.34, 2.62, 30.85], [-2.73, 3.69, 29.15], [-0.64, 2.52, 28.79], [-1.46, 4.84, 28.47], [1.07, 7.11, 27.09], [-2.68, 3.58, 26.75], [-0.58, 2.39, 26.4], [-0.96, 3.46, 25.03], [1.13, 6.96, 24.68], [-2.61, 3.42, 24.34], [-0.09, 1.02, 22.97], [-0.92, 3.33, 22.63], [1.17, 6.82, 22.26], [-2.12, 2.06, 20.8], [-0.01, 0.89, 20.68], [-0.91, 3.21, 20.21], [-0.65, 7.27, 31.16], [-1.52, 4.96, 30.77], [-2.34, 7.3, 30.85], [-2.73, 8.37, 29.15], [-0.64, 7.2, 28.79], [-4.39, 3.67, 28.47], [-1.85, 5.94, 27.09], [-2.68, 8.26, 26.75], [-0.58, 7.07, 26.4], [-0.96, 8.14, 25.03], [-1.8, 5.78, 24.69], [-2.61, 8.1, 24.33], [-0.08, 5.7, 22.95], [-0.92, 8.03, 22.64], [-1.71, 5.67, 22.26], [-2.13, 6.71, 20.78], [-0.01, 5.56, 20.49], [-0.87, 7.89, 20.31]], "largest_force_eV_per_A": 0.073}, "run_times": ["structure search with the learned potential PET-MAD and D3 (186 atoms): 372 s on 16 vCPUs (AMD EPYC).", "r²SCAN+rVV10 relaxation of a slab in our DFT code, 5 runs (90 to 186 atoms): 63 to 1,727 s each on 16 vCPUs (Intel Xeon).", "r²SCAN+rVV10 single point of a slab in our DFT code, 5 runs (90 to 186 atoms): 63 to 849 s each on 16 vCPUs (AMD EPYC, Intel Xeon)."]}